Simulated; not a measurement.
{"formula": "La3SeS3", "space_group": "R-3", "property": "band gap", "method": {"name": "HSE06, without phonons or spin–orbit coupling", "program": "dft", "known_error": "In our tests HSE06 closed several narrow gaps, of up to 0.3 eV, and an optical one of 0.75 eV. A zero can also be false where the real crystal has a lower symmetry."}, "notes": ["The calculation keeps the crystal's symmetry, so it could miss a gap that needs orbitals or charges to order, or atoms to pair."], "structure": {"cell": {"a": 8.684, "c": 17.657}, "sites": [["La", "18f", 0.0056, 0.3658, 0.4203], ["Se", "6c", 0, 0, 0.1672], ["S", "18f", 0.0057, 0.2925, 0.5906]], "relaxed_in": "r²SCAN+rVV10", "starting_structure": "a calculated one from the Alexandria database"}, "values": {"band_gap_eV": 0.0}, "ground_state": {"method": "r²SCAN+rVV10", "program": "dft", "energy_above_hull_meV_per_atom": 76, "band_gap_eV": 0.0, "magnetic_order": "none"}, "run_times": {"this_property": ["HSE06 single point with band energies (14 atoms, 50 k-points, bands at 10 k-points): 53 s on 16 vCPUs (AMD EPYC)."]}}